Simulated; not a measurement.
{"material": "amorphous Ti₈₈Sr₁₂ oxide", "nominal_atomic_percent": {"O": 65.28, "Sr": 4.17, "Ti": 30.56}, "how_its_cells_were_made": "The learned potential PET-MAD-S 1.6 cooled 6 melts of about 99 atoms (starting temperature 2900 to 3300 K) at 64 to 73 K/ps, with its pressure corrected to DFT's, to 45% of their starting temperature, and then to 300 K in a few ps. VASP, in r²SCAN+rVV10 without spin, then relaxed each glass's atoms and volume at 0 K. Springs kept the hot anions from pairing. So fast a quench leaves more disorder than a real glass has, and the composition may really crystallise or unmix.", "cell": "Number 1 of 6. One cell's values scatter about the glass's.", "atoms_in_the_cell": {"O": 66, "Sr": 4, "Ti": 31}, "structure": {"method": "A learned potential's quench, last relaxed in r²SCAN+rVV10 by our DFT code.", "cubic_cell_side_angstrom": 10.728, "positions_angstrom": {"O": [[3.46, 0.87, 2.94], [1.21, 6.2, 5.72], [5.22, 3.73, 4.25], [7.55, 10.62, 5.95], [6.03, 5.55, 6.58], [10.11, 8.09, 6.73], [3.66, 5.89, 5.48], [9.07, 2.11, 5.45], [9.38, 5.97, 5.11], [8.73, 0.68, 0.1], [6.69, 10.56, 1.72], [5.03, 0.4, 4.89], [9.01, 5.9, 0.35], [7.24, 7.68, 5.54], [7.06, 1.48, 3.71], [2.39, 4.19, 7.42], [2.96, 3.69, 0.34], [10.62, 4.2, 9.57], [7.34, 1.17, 7.9], [8.37, 9.57, 3.6], [3.96, 7.25, 0.42], [3.19, 0.94, 0.11], [9.96, 10.52, 5.83], [5.32, 6.64, 3.78], [4.77, 10.65, 7.66], [5.31, 2.2, 1.97], [2.25, 8.31, 6.89], [2.34, 3.89, 3.91], [7.61, 4.12, 4.3], [2.99, 9.48, 9.21], [10.19, 0.87, 3.38], [2.84, 7.87, 3.19], [10.47, 8.21, 4.03], [6.04, 1.41, 10.15], [1.6, 9.98, 4.71], [6.45, 6.13, 9.96], [10.5, 4.19, 6.71], [1.08, 5.99, 0.67], [7.91, 3.35, 9.52], [1.49, 2.22, 2.04], [10.07, 2.1, 8.0], [9.18, 10.05, 8.49], [4.63, 9.44, 2.65], [4.74, 8.69, 5.89], [3.52, 5.61, 2.28], [8.25, 7.17, 2.64], [0.97, 6.32, 8.24], [2.1, 2.12, 8.73], [0.51, 0.1, 10.31], [1.32, 2.07, 5.62], [6.45, 4.92, 1.81], [3.27, 5.56, 9.47], [5.45, 8.41, 8.91], [7.94, 8.84, 10.64], [1.19, 10.64, 7.6], [6.24, 7.81, 1.44], [9.74, 9.31, 1.5], [5.65, 2.53, 6.74], [7.98, 3.89, 6.85], [8.03, 2.81, 1.65], [10.33, 7.99, 9.82], [4.9, 3.54, 8.94], [9.18, 5.88, 8.3], [10.43, 3.76, 3.72], [1.47, 9.88, 2.12], [4.16, 6.93, 7.66]], "Sr": [[10.35, 2.41, 0.51], [4.95, 9.91, 10.67], [7.84, 7.99, 8.15], [0.78, 6.14, 3.32]], "Ti": [[5.4, 7.06, 5.59], [3.93, 8.89, 7.59], [9.24, 3.94, 8.36], [9.06, 0.63, 7.27], [3.26, 2.05, 1.43], [2.76, 9.74, 3.33], [7.28, 1.36, 0.78], [6.39, 4.0, 5.87], [8.65, 7.64, 4.36], [5.89, 0.67, 6.49], [7.3, 6.23, 0.93], [3.85, 4.9, 4.01], [9.72, 9.65, 10.28], [0.74, 9.45, 6.32], [7.82, 8.96, 1.75], [2.42, 6.24, 7.09], [2.8, 5.6, 0.56], [1.05, 2.78, 7.2], [5.34, 0.53, 3.15], [6.68, 3.38, 2.8], [4.48, 7.5, 2.38], [1.95, 0.23, 9.28], [8.52, 0.6, 4.46], [10.62, 9.81, 3.07], [10.4, 6.33, 6.76], [4.85, 6.79, 9.49], [3.19, 3.67, 9.09], [6.48, 2.53, 8.77], [9.24, 3.9, 5.22], [1.03, 2.55, 3.81], [10.45, 6.16, 9.94]]}}, "density": {"method": "The volume that VASP's r²SCAN+rVV10 gave after the learned potential's quench.", "known_error": "It was 4% from the measured density (root mean square) in 45 oxide glasses and dense films.", "g_per_cm3": 3.89}, "thermal_conductivity": {"method": "Calculated by the harmonic theory of Allen and Feldman, in r²SCAN+rVV10 without spin, by our plane-wave PAW DFT code. That relaxed the cell's atoms again at its volume, to 0.003 eV/Å, and found its force constants by perturbation theory, at 500 eV and Γ. They were interpolated to 4×4×4 wavevectors, with the long-ranged forces of the Born charges. A mode's diffusivity sums its couplings to the others by the heat flux, and we gave that sum's delta function a Gaussian's standard deviation of 1.2 meV, which is four spacings of the lower half of the modes. The modes have Bose–Einstein statistics, and the structure is frozen at every temperature. Anharmonicity, the long free paths of sound waves, any electrons' heat and a film's interfaces are left out.", "known_error": "It usually reads low, and it failed its check on films. For about 55 bulk oxide glasses at room temperature, it gave a median 0.8 of the measured value, and 0.65 to 1.1 for eight in ten. About a quarter of those were measured as diffusivities, which we multiplied by our own heat capacities. For 19 oxide and nitride films the median was 0.8 too, but that range was 0.5 to 1.6, and it predicted the changes between one laboratory's films no better than assuming none. In–Zn and In–Ga–Zn oxides read 0.45 to 0.75, and no oxide of Hf or Zr could be checked. Other temperatures are nearly unchecked, and the cold values can be much lower still, as Si₃N₄'s was at 100 K.", "cautions": ["Some of these results are doubtful; see the notes after them."], "at_300_k_w_per_m_k": 1.05, "along_x_y_and_z_at_300_k_w_per_m_k": [1.1, 1.04, 1.01], "by_temperature_w_per_m_k": {"100 K": 0.487, "150 K": 0.702, "200 K": 0.858, "250 K": 0.97, "300 K": 1.05, "400 K": 1.15, "500 K": 1.21, "600 K": 1.24}, "notes_on_the_results": {"cautions": ["In this cell, some interpolated modes away from Γ are imaginary, and are left out."]}}, "dielectric_response": {"method": "Perturbation theory in r²SCAN+rVV10 by our DFT code, on a shifted 2×2×2 mesh, with the ions' part from the harmonic modes at Γ. One soft mode can dominate that part in a cell.", "known_error": "These weren't themselves checked against measurements. In 356 oxide cells both constants were a median 2% above those of a method in VASP, whose static constant erred by about 25% against measured oxides. That one was 1.6 to 1.8 times too high for five of nine films with much La or Zr, and only 0.4 to 0.6 of the four highest measured constants, those of Nb₂O₅, SrTa₂O₆, LaLuO₃ and a bismuth borate.", "electronic_dielectric_constant": 5.05, "static_dielectric_constant": 50.7, "mean_born_charges_e": {"O": -2.6, "Sr": 2.73, "Ti": 5.18}}, "run_times": ["r²SCAN+rVV10 relaxation, perturbation theory with a field and Allen–Feldman sums in our DFT code (101 atoms): 625 s on 16 vCPUs (AMD EPYC)."]}